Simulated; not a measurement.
{"formula": "Rb3LaPm2S6", "space_group": "C2/m", "property": "band gap", "method": {"name": "HSE06, without phonons or spin–orbit coupling", "program": "our DFT code", "known_error": "In our tests on six semiconductors with 4f electrons in the core, HSE06's gap was narrower than the measured one, mostly an edge of absorption, by 0.35 eV on average and by up to 0.6."}, "notes": ["HSE06's band edges were sought on its k-mesh, at points where the ground state's bands lie at or near their edges, and where its own levels pointed to a narrower gap. So a place that symmetry doesn't fix is usually taken from those bands, and is only rough.", "Real 4f levels can lie within the gap, and absorb light below it.", "Coordinates of k are in the reciprocal axes of the conventional cell.", "The remaining notes are on the crystal's structure and ground state.", "Pm is calculated as trivalent, with its 4f electrons held in the core, so their moment and levels are left out. Its PAW file is pslibrary's, regenerated with an added f projector that was set by agreement with VASP."], "structure": {"cell": {"a": 7.284, "b": 12.618, "c": 7.996, "beta": 107.68}, "sites": [["Rb", "2a", 0, 0, 0], ["Rb", "4g", 0, 0.3339, 0], ["La", "2d", 0, 0.5, 0.5], ["Pm", "4h", 0, 0.1667, 0.5], ["S", "4i", 0.2275, 0, 0.6995], ["S", "8j", 0.2361, 0.3305, 0.6995]], "relaxed_in": "r²SCAN+rVV10", "starting_structure": "a calculated one from the Alexandria database"}, "values": {"band_gap_eV": 3.25, "gap_type": "indirect", "valence_top_at": "Γ", "conduction_bottom_at": "zone-boundary point k = (0, 1, 0)", "least_direct_gap_eV": 3.51, "least_direct_gap_at": "near k = (0.52, 0.34, −0.45)"}, "ground_state": {"method": "r²SCAN+rVV10", "program": "our DFT code", "energy_above_hull_meV_per_atom": 1, "band_gap_eV": 2.67, "magnetic_order_without_4f_moments": "none"}, "run_times": {"this_property": ["Our DFT code, HSE06 single point with band energies (12 atoms, 30 k-points, bands at 5 k-points): 4.3 min on 16 vCPUs (Intel Xeon)."]}}